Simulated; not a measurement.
{"formula": "C4H6ClN3Zn", "space_group": "P2_1/c", "property": "band gap", "method": {"name": "HSE06, without phonons or spin–orbit coupling, but for the values that name the coupling", "program": "dft"}, "notes": ["Coordinates of k are in the reciprocal axes of the conventional cell."], "values": {"band_gap_eV": 6.15, "gap_type": "direct", "valence_top_at": "zone-boundary point k = (0.5, 0, 0)", "conduction_bottom_at": "zone-boundary point k = (0.5, 0, 0)", "least_direct_gap_eV": 6.15, "band_gap_with_spin_orbit_eV": 6.14}, "structure": {"cell": {"a": 7.356, "b": 9.218, "c": 9.758, "beta": 99.49}, "sites": [["Zn", "4e", 0.1945, 0.0575, 0.139], ["C", "4e", 0.0156, 0.6964, 0.7566], ["C", "4e", 0.1547, 0.6951, 0.8849], ["C", "4e", 0.2158, 0.2507, 0.8985], ["C", "4e", 0.3801, 0.1786, 0.4774], ["N", "4e", 0.0182, 0.6062, 0.6513], ["N", "4e", 0.1289, 0.2112, 0.2703], ["N", "4e", 0.1298, 0.1411, 0.9479], ["H", "4e", 0.2058, 0.6954, 0.4114], ["H", "4e", 0.097, 0.6526, 0.9731], ["H", "4e", 0.2714, 0.6284, 0.8686], ["H", "4e", 0.3432, 0.0788, 0.5266], ["H", "4e", 0.4457, 0.2511, 0.5589], ["H", "4e", 0.477, 0.1516, 0.4081], ["Cl", "4e", 0.4845, 0.5144, 0.6896]], "relaxed_in": "r²SCAN+rVV10", "starting_structure": "a measured one from the Crystallography Open Database"}, "ground_state": {"method": "r²SCAN+rVV10", "program": "dft", "energy_above_hull_meV_per_atom": 124, "band_gap_eV": 5.07, "magnetic_order": "none"}, "notes_on_the_results": {"notes": ["The gap with spin–orbit coupling is HSE06's, less the 0.01 eV that the coupling takes from the gap in r²SCAN on this structure."], "on_the_method": {"known_error": "In our tests on 19 halides to which it gave over 6 eV, HSE06 was 2 eV narrower than the measured gap on average."}}, "run_times": {"this_property": ["HSE06 single point with band energies (60 atoms, 12 k-points, bands at 6 k-points): 36 s on 32 vCPUs (AMD EPYC).", "r²SCAN single point, 2 runs (60 atoms): 8 s (16 k-points) and 27 s (60 k-points) on 16 vCPUs.", "r²SCAN single point with band energies, 2 runs (60 atoms, 16 k-points): 14 s (bands at 17 k-points) and 37 s (bands at 69 k-points) on 16 vCPUs (AMD EPYC).", "r²SCAN+SOC single point with band energies (60 atoms, 16 k-points, with a search for the band edges over many further k-points): 43 s on 16 vCPUs (AMD EPYC).", "Together these used 54 vCPU-minutes.", "Of these, the runs added for a study of the band edges with spin–orbit coupling (methods run: r²SCAN, r²SCAN+SOC) used 34 vCPU-minutes.", "A calculation may also rest on runs that weren't added for it."]}}